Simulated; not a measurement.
{"formula": "Ba3As14", "space_group": "P2_1/c", "property": "point defect", "of": {"defect": "Sn on As's site", "site": ["As", "4e", 0.3438, 0.7183, 0.7202]}, "method": {"name": "DD-RSH-CAM supercell at one k-point, with the atoms held where r²SCAN+rVV10 left them after a search in PBEsol, and corrected for its size", "program": "VASP 6.6.1, with our DFT code for the band gap and the permittivities, and pydefect 0.10.1 for the correction", "known_error": "Four deep acceptors' levels were 0.4 to 1.2 eV deeper than measured."}, "notes": ["VASP then ran DD-RSH-CAM on four of the defect's structures and on the perfect cell, with the atoms held. Those are the states that were stable in r²SCAN or might become so, and the hybrid hasn't tested any other charge. The valence-band top is the perfect cell's highest level, moved by r²SCAN's step from its k-point to the true top, and the gap of 1.8 eV is DD-RSH-CAM's by our DFT code. DD-RSH-CAM's share of exact exchange falls from 100% at short range to 10% at long range, which is the inverse of the crystal's electronic permittivity, and is half way between at 0.4 Å.", "Only the nearest neighbours are listed, so longer bonds may be left out.", "The remaining notes are on the crystal's structure and ground state.", "The gap in r²SCAN+rVV10 is typically 20 to 30% too narrow, by our tests."], "caution": "Some of these results are doubtful; see the notes after them.", "values": {"host_band_gap_eV": 1.82, "stable_charges": [0, -1], "further_charges_may_be_stable": true, "transition_levels": [{"charges": "0/-1", "above_valence_band_eV": 0.44, "below_conduction_band_eV": 1.38}]}, "structure": {"cell": {"a": 6.866, "b": 13.671, "c": 12.18, "beta": 124.09}, "sites": [["Ba", "2a", 0, 0, 0], ["Ba", "4e", 0.1816, 0.1565, 0.3742], ["As", "4e", 0.0409, 0.1437, 0.639], ["As", "4e", 0.2587, 0.2213, 0.1322], ["As", "4e", 0.2932, 0.5031, 0.1855], ["As", "4e", 0.3155, 0.079, 0.8724], ["As", "4e", 0.3438, 0.7183, 0.7202], ["As", "4e", 0.3539, 0.686, 0.5265], ["As", "4e", 0.3899, 0.5595, 0.8238]], "relaxed_in": "r²SCAN+rVV10", "starting_structure": "a measured one from the Crystallography Open Database"}, "ground_state": {"method": "r²SCAN+rVV10", "program": "our DFT code", "energy_above_hull_meV_per_atom": 0, "magnetic_order": "none"}, "notes_on_the_results": {"notes": ["Charges from +1 to −1 were calculated, in a supercell of 68 atoms whose images lie 12.2 Å apart. There, at one mean-value k-point, away from Γ, VASP relaxed eleven defect structures with PBEsol, and then, with r²SCAN+rVV10, the best at each charge that the defect held. A relaxation stops, often at its first step in the second functional, once it is predicted to gain under 4 meV more in the first or 8 meV in the second, and that gain is counted. One that runs out of steps may have up to 50 meV left. The size correction (after Kumagai and Oba) uses a static permittivity of 13.7 to 18.0 by axis. Of three sites it is on the one that is lowest at a charge of −1, by 0.03 and 0.74 eV in PBEsol. Its other charges were started only there, and on another site its levels may differ. Of the seven sites that As has, only three were calculated.", "A carrier is widely spread in the hybrid. In so small a cell its exchange with itself and the size correction then make its level too deep, so that isn't settled.", "A charge of +1 isn't counted, since its last carriers are probably the band's own, which only so small a cell holds near the defect.", "As the Fermi level rises through the gap, the defect's charge seems to go from +1 to 0, then −1. (+1/0) isn't settled, and came out 0.12 eV above the valence-band top and 1.70 eV below the conduction-band bottom. (0/−1) lies 0.44 eV above the valence-band top and 1.38 eV below the conduction-band bottom.", "Counting from the valence-band top, the study from r²SCAN+rVV10's energies, in HSE06's gap of 1.8 eV, has (0/−1) at 0.38 eV. That puts (0/−1) 1.38 eV below HSE06's conduction-band bottom. That study's energy at a charge of 0 isn't plain r²SCAN's, whose self-interaction tends to spread a carrier. The trapped hole's energy is taken from its orbital, as calculated in the same structure without that carrier.", "At a charge of −1, it has 3 As at 2.63 to 2.70 Å, where As had 3 As at 2.43 Å. At a charge of 0, with one unpaired electron and 36% of the atoms' spin on one Sn, it has 3 As at 2.61 to 2.66 Å, where As had 3 As at 2.43 Å. At a charge of +1, it has 3 As at 2.63 to 2.68 Å, where As had 3 As at 2.43 Å, and lies 0.3 Å off the site.", "At a charge of +1 a carrier has a wide orbital, which in so small a cell gains up to 0.15 eV too much by exchange with itself, so it may be bound that much less. With self-interaction taken out, the study in r²SCAN traps a hole 0.38 eV from the valence-band top, at a charge of 0. Methods can differ by half an eV or more on such a carrier, even on one structure.", "No starting structure put a second hole into the first one's distortion, so a state with two may lie lower than any here, which would deepen its level or add one."]}, "run_times": {"this_property": ["Our DFT code, r²SCAN DFPT permittivity and Born charges with their ground state (34 atoms, 36 k-points, 60-point k-mesh for the density and further k-points of its own for the field's response): 8.8 min on 16 vCPUs (AMD EPYC).", "Our DFT code, RPA@r²SCAN dielectric matrix at one q-point with its ground state (34 atoms, 2 k-points, 3,949 empty bands, 100 eV screening cutoff): 9.8 min on 16 vCPUs (AMD EPYC).", "Our DFT code, DD-RSH-CAM single point (34 atoms, 6 k-points): 3.8 min on 32 vCPUs (AMD EPYC).", "Our DFT code, DD-RSH-CAM's screened stand-in single point with band energies (34 atoms, 6 k-points, bands at 6 k-points): 8.8 min on 32 vCPUs (AMD EPYC).", "Our DFT code, r²SCAN single point (34 atoms, 12 k-points): 34 s on 4 vCPUs (AMD EPYC).", "Our DFT code, r²SCAN single point (34 atoms, 54 k-points): 30 s on 16 vCPUs (AMD EPYC).", "Our DFT code, r²SCAN single point with band energies, 3 runs (34 atoms, 12 k-points): from 56 s (bands at 49 k-points) to 66 s (bands at 55 k-points) on 16 vCPUs (AMD EPYC), summing to 3.1 min.", "Our DFT code, HSE06 single point with band energies (34 atoms, 6 k-points, bands at 6 k-points): 6.6 min on 32 vCPUs (AMD EPYC).", "Our DFT code, r²SCAN single point with band energies (34 atoms, 24 k-points, bands at 4 k-points): 23 s on 16 vCPUs (AMD EPYC).", "Our DFT code, r²SCAN DFPT Γ-point phonons, permittivity and Born charges with their ground state (34 atoms, 36 k-points, 60-point k-mesh for the density and further k-points of its own for the field's response): 13 min on 16 vCPUs (AMD EPYC).", "pydefect, finite-size charge corrections, 30 runs: 2 to 3 s each on 4 vCPUs (AMD EPYC), summing to 70 s.", "Its runs, timed or not, include those on the perfect crystal, and the semilocal search for the defect's structures."]}}